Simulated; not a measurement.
{"formula": "C20H15BrN2OS", "space_group": "P-1", "property": "band gap", "method": {"name": "HSE06, without phonons or spin–orbit coupling, but for the values that name the coupling", "program": "dft", "known_error": ""}, "notes": ["HSE06's band edges were sought on its k-mesh, at points where the ground state's bands lie at or near their edges, and where its own levels pointed to a narrower gap. So a place that symmetry doesn't fix is usually taken from those bands, and is only rough.", "Coordinates of k are in the reciprocal axes of the conventional cell."], "structure": {"cell": {"a": 6.668, "b": 9.818, "c": 13.128, "alpha": 90.18, "beta": 80.49, "gamma": 90.7}, "sites": [["C", "2i", 0.0171, 0.4164, 0.143], ["C", "2i", 0.0409, 0.7193, 0.8634], ["C", "2i", 0.0736, 0.1737, 0.4926], ["C", "2i", 0.0825, 0.1742, 0.2804], ["C", "2i", 0.1024, 0.8402, 0.6533], ["C", "2i", 0.1063, 0.8397, 0.5473], ["C", "2i", 0.1102, 0.4822, 0.8815], ["C", "2i", 0.1842, 0.8951, 0.2121], ["C", "2i", 0.2049, 0.0989, 0.1027], ["C", "2i", 0.2232, 0.7556, 0.895], ["C", "2i", 0.2205, 0.6687, 0.2888], ["C", "2i", 0.2576, 0.1894, 0.4261], ["C", "2i", 0.2629, 0.1906, 0.3197], ["C", "2i", 0.2956, 0.5169, 0.9103], ["C", "2i", 0.3106, 0.7928, 0.2536], ["C", "2i", 0.3511, 0.6532, 0.9179], ["C", "2i", 0.3299, 0.5706, 0.331], ["C", "2i", 0.3769, 0.2774, 0.6934], ["C", "2i", 0.4681, 0.4011, 0.6617], ["C", "2i", 0.4877, 0.1804, 0.7361], ["H", "2i", 0.0694, 0.1696, 0.5753], ["H", "2i", 0.0651, 0.3758, 0.8795], ["H", "2i", 0.0634, 0.648, 0.282], ["H", "2i", 0.1616, 0.4414, 0.1665], ["H", "2i", 0.2409, 0.8528, 0.6855], ["H", "2i", 0.2497, 0.8522, 0.4953], ["H", "2i", 0.2204, 0.2555, 0.6876], ["H", "2i", 0.262, 0.8627, 0.9019], ["H", "2i", 0.26, 0.474, 0.3572], ["H", "2i", 0.3975, 0.2034, 0.457], ["H", "2i", 0.3953, 0.4368, 0.9277], ["H", "2i", 0.4051, 0.2062, 0.2672], ["H", "2i", 0.4255, 0.9559, 0.1002], ["H", "2i", 0.4145, 0.084, 0.7604], ["H", "2i", 0.4942, 0.6809, 0.9419], ["O", "2i", -0.0001, 0.8986, 0.2372], ["N", "2i", 0.0839, 0.1774, 0.171], ["N", "2i", 0.2913, 0.9878, 0.1431], ["S", "2i", 0.2562, 0.1333, 0.9763], ["Br", "2i", 0.3092, 0.536, 0.6115]], "relaxed_in": "r²SCAN+rVV10", "starting_structure": "a measured one from the Crystallography Open Database"}, "values": {"band_gap_eV": 3.49, "gap_type": "indirect, but nearly direct", "valence_top_at": "zone-boundary point k = (0, 0.5, 0)", "conduction_bottom_at": "near k = (0.28, 0.21, −0.06)", "least_direct_gap_eV": 3.51, "least_direct_gap_at": "near k = (0.2, 0.16, −0.04)", "band_gap_with_spin_orbit_eV": 3.49}, "ground_state": {"method": "r²SCAN+rVV10", "program": "dft", "energy_above_hull_meV_per_atom": 240, "band_gap_eV": 2.7, "magnetic_order": "none"}, "notes_on_the_results": {"notes": ["Spin–orbit coupling doesn't change the gap in r²SCAN on this structure, and so is taken not to change HSE06's.", "The remaining notes are on the crystal's structure and ground state.", "Its volume ends 5% smaller than in the measured structure from which it began. The calculation leaves out thermal and zero-point expansion."]}, "run_times": {"this_property": ["HSE06 single point with band energies (80 atoms, 8 k-points, bands at 6 k-points): 73 s on 32 vCPUs (Intel Xeon).", "r²SCAN single point, 2 runs (80 atoms): 11 s (12 k-points) and 29 s (48 k-points) on 16 vCPUs (Intel Xeon).", "r²SCAN single point with band energies, 2 runs (80 atoms, 12 k-points): 19 s (bands at 31 k-points) and 47 s (bands at 83 k-points) on 16 vCPUs (Intel Xeon).", "r²SCAN+SOC single point with band energies (80 atoms, 12 k-points, with a search for the band edges over many further k-points): 43 s on 16 vCPUs (Intel Xeon).", "Together these used 79 vCPU-minutes.", "Of these, the runs added for a study of the band edges with spin–orbit coupling (methods run: r²SCAN, r²SCAN+SOC) used 40 vCPU-minutes.", "A calculation may also rest on runs that weren't added for it."]}}